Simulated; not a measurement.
{"formula": "Mg2C3", "space_group": "C2/m", "property": "point defect", "of": {"defect": "Si on C's site", "site": ["C", "2a", 0, 0, 0]}, "method": {"name": "r²SCAN supercell at one k-point, searched from several starting structures in PBEsol, corrected for its size, and set against HSE06's band edges", "program": "VASP 6.6.1, with our DFT code for the band edges and the permittivity, and pydefect 0.10.1 for the correction", "known_error": "This sort of defect wasn't checked systematically, but donors' levels deeper than 0.1 eV were 0.4 eV from measured ones on average, and anion vacancies' 0.6 eV; formation energies were 0.5 eV off for Schottky and Frenkel pairs, nearly all in halides, and a like calculation of neutral oxygen vacancies was 0.8 eV off."}, "notes": ["An electron that might trap itself beside it wasn't sought. Only the nearest neighbours are listed, so longer bonds may be left out.", "The remaining notes are on the crystal's structure and ground state.", "The gap in r²SCAN is typically 20 to 30% too narrow, by our tests."], "caution": "Some of these results are doubtful; see the notes after them.", "values": {"host_band_gap_eV": 2.3, "stable_charges": null, "transition_levels": [{"charges": "0/-1", "above_valence_band_eV": 1.7, "below_conduction_band_eV": 0.6}, {"charges": "-1/-2", "above_valence_band_eV": 2.1, "below_conduction_band_eV": 0.2}], "formation_energy_with_fermi_level_at_valence_band_top_eV": {"0": 2.88, "-1": 4.58, "-2": 6.69}, "formation_energy_with_fermi_level_in_mid_gap_eV": 2.88, "growth_for_these_energies": {"favours_the_defect": "most", "chemical_potentials_from_elements_at_0_K_eV": {"Si": -0.61, "C": 0.0}, "in_equilibrium_with": ["the phases into which the crystal would decompose, in its place", "elemental C", "solid Mg₂Si from the Materials Project"]}, "unpaired_electrons": {"0": 0, "-1": 1, "-2": 0}, "capture_of_a_carrier": {"charge_before": -1, "captures": "hole", "zero_phonon_line_eV": 1.7, "relaxation_energy_eV": null, "mean_phonon_energy_meV": null, "huang_rhys_factor": null, "classical_barrier_to_nonradiative_capture_eV": null, "emission_peak_if_radiative_eV": null, "emission_width_at_300_K_eV": null}}, "structure": {"cell": {"a": 4.773, "b": 4.678, "c": 5.012, "beta": 104.31}, "sites": [["Mg", "4i", 0.3083, 0, 0.6984], ["C", "2a", 0, 0, 0], ["C", "4i", 0.1957, 0, 0.2386]], "relaxed_in": "r²SCAN", "starting_structure": "a calculated one from the Materials Cloud three-dimensional crystals database, as copied in the data set Massive Atomic Diversity"}, "ground_state": {"method": "r²SCAN", "program": "our DFT code", "energy_above_hull_meV_per_atom": 112, "magnetic_order": "none"}, "notes_on_the_results": {"notes": ["Charges from +2 to −2 were calculated, in a supercell of 80 atoms whose images lie 9.6 Å apart. There, at one mean-value k-point, away from Γ, VASP relaxed 14 defect structures with PBEsol, and then, with r²SCAN, the best at each charge that the defect held. A relaxation stops, often at its first step in the second functional, once it is predicted to gain under 4 meV more in the first or 8 meV in the second, and that gain is counted. One that runs out of steps may have up to 50 meV left. The size correction (after Kumagai and Oba) uses a static permittivity of 13 to 20 by axis. Of two sites it is on the one that is lowest at a charge of 0, by 0.16 eV in PBEsol. Its other charges were started only there, and on another site its levels may differ.", "Aligned by the mean electrostatic potential, HSE06's valence-band top lies 0.40 eV below r²SCAN's, and its conduction-band bottom 0.03 eV above r²SCAN's, whose gap is 1.87 eV with the supercell's settings. Unless it is said below, a deep level stays put while those edges move, so its depth changes by that edge's shift.", "It isn't known whether the defect can turn positive.", "At a charge of 0, it has 2 C at 1.67 Å, where C had 2 C at 1.32 Å. At a charge of −1, with one unpaired electron and 69% of the atoms' spin on one Si, two C and one Mg, it has 2 C at 1.72 Å, where C had 2 C at 1.32 Å, and lies 0.4 Å off the site. At a charge of −2, it has 2 C at 1.75 to 1.78 Å, where C had 2 C at 1.32 Å, and lies 0.6 Å off the site.", "At a charge of +2 it or the atoms near it can rearrange, but the best such structure that was found seems to miss being stable by 0.57 eV (which isn't settled) where it comes nearest: it has 3 C at 1.71 to 1.98 Å, where C had 2 C at 1.32 Å, and lies 0.6 Å off the site.", "These energies put the crystal 112 meV per atom above its competing phases of other formulas, so it is taken as level with them, which narrows the chemical potentials' range or fixes them.", "At a charge of −1 the defect can capture a hole from the valence-band top, which frees 1.70 eV. The energy that the atoms then give to phonons is too sensitive to the small forces that were left on the initial structure, so it isn't given, and nor is what follows from it. Any error in HSE06's gap passes into these energies.", "That near the conduction-band bottom, and at so high a charge, (−1/−2) may not lie in the gap at all, given the error of the correction for the cell's size.", "This method gives each carrier all of its band edge's move from r²SCAN to HSE06, or none of it, though a carrier may really take a part. Carriers in a wide orbital are given all of it, which raises the calculated state by 0.8 eV at a charge of +2 and 0.4 eV at +1, and may be too much. So the energy at a charge of +2 or +1 turns on that, and isn't settled. That leaves the list of stable charges unsettled.", "These numbers aren't settled, and are only for information. The charges that came out stable are 0, −1 and −2. With the Fermi level at the valence-band top, the formation energy came out at 3.45 eV at a charge of +2 and 2.90 eV at +1.", "No growth is in equilibrium with so unstable a crystal. Its own atoms' chemical potentials are on average 0.11 eV higher than those that are used, and one element's may be several times that, which would shift the formation energies, but not the levels.", "The remaining notes are on the crystal's structure and ground state.", "Another structure of this formula, one from the Materials Project in space group Pnnm, lies 53 meV per atom below the crystal."]}, "run_times": {"this_property": ["Our DFT code, r²SCAN single point (5 atoms, 192 k-points): 5 s on 4 vCPUs (AMD EPYC).", "Our DFT code, HSE06 single point with band energies (5 atoms, 192 k-points, bands at 5 k-points): 20 s on 16 vCPUs (AMD EPYC).", "Our DFT code, r²SCAN single point with band energies (5 atoms, 405 k-points, bands at 4 k-points): 7 s on 4 vCPUs (AMD EPYC).", "Our DFT code, r²SCAN DFPT Γ-point phonons, permittivity and Born charges with their ground state (5 atoms, 288 k-points, further k-points of its own for the field's response): 14 s on 16 vCPUs (AMD EPYC).", "pydefect, finite-size charge corrections, 24 runs: 2 to 8 s each on 4 vCPUs (AMD EPYC), summing to 87 s.", "Its runs, timed or not, include those on the perfect crystal, and any on an element, but not those behind its hull of competing phases."]}}